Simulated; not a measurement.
{"formula": "MnIn2Se2S2", "space_group": "R3m", "property": "magnetic moments under pressure", "method": {"name": "r²SCAN+rVV10, from cells of slightly less and more volume with the shape and atoms relaxed, at 0 K", "program": "dft", "known_error": "In our tests of r²SCAN on three strongly magnetic metals, the net moment's fall with pressure was within 12% of the measured one in two of them, but three times too small in YFe₂, and in 29 crystals whose d ln m/d ln V was 1 or more, another meta-GGA found no magnetic order in half, and typically differed by a factor of two in the rest."}, "notes": ["Its molecules, chains or layers are only weakly bound to one another, so the modulus, and any slope per GPa, is rough.", "The remaining notes are on the crystal's structure and ground state.", "r²SCAN+rVV10 can give a metal moments that are too large, or that the real one lacks, and can choose the wrong order."], "caution": "The crystal's structure or ground state is in some doubt; see the notes after the results.", "structure": {"cell": {"a": 4.026, "c": 36.718}, "sites": [["Mn", "3a", 0, 0, 0], ["In", "3a", 0, 0, 0.2229], ["In", "3a", 0, 0, 0.4427], ["Se", "3a", 0, 0, 0.5129], ["Se", "3a", 0, 0, 0.9268], ["S", "3a", 0, 0, 0.0844], ["S", "3a", 0, 0, 0.3452]], "relaxed_in": "r²SCAN+rVV10", "starting_structure": "a calculated one from the Alexandria database"}, "values": {"log_moment_slope_with_log_volume": 0.15, "hydrostatic_bulk_modulus_GPa": 49.3}, "ground_state": {"method": "r²SCAN+rVV10", "program": "dft", "energy_above_hull_meV_per_atom": 80, "magnetic_order": "antiferromagnetic"}, "notes_on_the_results": {"notes": ["With 2% less and more volume (steps of 0.02 in ln V), and the shape and atoms relaxed, in the same magnetic order, the pressure changes by +1.08 and −0.90 GPa, which is a bulk modulus of 49.3 GPa. Each 1% of volume changes a by 0.13% and c by 0.74%.", "The integral of the spin density's size, which is 0.68 μB per atom, changes by −0.33% when squeezed and by +0.27% when stretched, so d ln m/d ln V is 0.15.", "The remaining notes are on the crystal's structure and ground state.", "A non-collinear magnetic order, of which none was calculated, is likely to be lower.", "In its magnetic order, a distortion strains the crystal by up to 0.4% and shifts atoms by up to 0.02 Å, which is averaged out in the structure that is given.", "The ground state's bands, in r²SCAN+rVV10, touch or overlap only slightly, and that functional can close a real gap."]}, "run_times": {"this_property": ["r²SCAN+rVV10 relaxation in a fixed cell, 7 runs (14 atoms, 252 k-points, spin-polarised): from 1.8 min (4 steps) to 6.8 min (5 steps) on 16 vCPUs, summing to 25 min."]}}